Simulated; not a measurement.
{"formula": "YAuGa5", "space_group": "P4/mmm", "property": "relaxed structure and formation energy", "method": {"name": "r²SCAN", "program": "our DFT code", "known_error": "On alloys and other crystals with few anions or none in our tests, it missed measured formation enthalpies by 0.05 eV per atom and volumes by 1.5% on average. Its competing phases and elements may have used any of our builds. Put on one zero, their energies agreed within 0.13 meV per atom in nine of ten, but about one magnetic run in fifty ended in another state."}, "notes": ["A learned potential took the relaxation's first steps, and DFT finished it. No distortion of lower symmetry was looked for, except any that an order of spins or orbitals brings, so the crystal may be unstable against one.", "The values with spin–orbit coupling rest on a further run, with no atom moved. All the others leave it out. In our tests on six compounds, our DFT code and VASP differed by 0.01 eV per atom on average in the coupling's effect on the formation energy.", "The hull is built from a list of measured and predicted phases of these elements, in the same method. Most of those were relaxed by a learned potential and then loosely by DFT, which in a few left the potential's cell as it was.", "In our tests the cohesive energies of 22 transition metals missed by 0.4 eV per atom on average, and a compound carries its elements' errors in proportion.", "The states at the Fermi level are averaged over about 0.1 eV.", "A label such as Ga1 counts that element's sites, in the structure's order.", "The formation energy is relative to hcp Y (ferromagnetic in r²SCAN, unlike the real metal; the moments lower that metal by about 40 meV per Y atom), fcc Au and α-Ga.", "Our list of phases has no other structure of this formula, so none was compared."], "structure": {"cell": {"a": 4.425, "c": 6.872}, "sites": [["Y", "1a", 0, 0, 0], ["Au", "1b", 0, 0, 0.5], ["Ga", "1c", 0.5, 0.5, 0], ["Ga", "4i", 0, 0.5, 0.2896]], "relaxed_in": "r²SCAN", "before_relaxation": {"source": "a calculated one from the Alexandria database", "space_group": "P4/mmm", "cell": {"a": 4.49, "c": 6.907}, "sites": [["Y", "1a", 0, 0, 0], ["Au", "1b", 0, 0, 0.5], ["Ga", "1c", 0.5, 0.5, 0], ["Ga", "4i", 0, 0.5, 0.288]]}}, "values": {"formation_energy_eV_per_atom": -0.347, "energy_above_hull_meV_per_atom": 93, "cohesive_energy_eV_per_atom": 3.45, "band_gap_eV": 0.0, "states_at_fermi_level_per_eV_per_atom": 0.32, "unenhanced_sommerfeld_coefficient_mJ_per_K2_per_mol_of_atoms": 0.76, "density_g_per_cm3": 7.83, "volume_Å3_per_atom": 19.22, "magnetic_order": "none", "formation_energy_with_spin_orbit_eV_per_atom": -0.359, "band_gap_with_spin_orbit_eV": 0.0, "states_at_fermi_level_with_spin_orbit_per_eV_per_atom": 0.32, "dimensions_of_bonding": 3, "is_polar": false, "nearest_neighbours_Å": {"Au–Ga": 2.64, "Ga–Ga": 2.89, "Y–Ga": 2.98}, "neighbours": {"Y": "12 Ga (8 at 2.98 and 4 at 3.13 Å)", "Au": "8 Ga at 2.64 Å [cube]", "Ga1": "8 Ga at 2.98 Å and 4 Y at 3.13 Å [cuboctahedron]", "Ga2": "2 Au at 2.64 Å, 7 Ga (1 at 2.89, 2 at 2.98 and 4 at 3.13 Å) and 2 Y at 2.98 Å"}, "shortest_distances_of_other_pairs_Å": {"Y–Au": 3.44}, "lowest_mixture_of_other_formulas": [{"formula": "YAuGa3", "space_group": "I4mm", "share_of_atoms": 0.429, "formation_energy_eV_per_atom": -0.614, "structure_is_by_analogy": true}, {"formula": "YGa6", "space_group": "P4/nbm", "share_of_atoms": 0.4, "formation_energy_eV_per_atom": -0.345, "structure_is_from": "the Materials Project"}, {"formula": "AuGa2", "space_group": "Fm-3m", "share_of_atoms": 0.171, "formation_energy_eV_per_atom": -0.225, "structure_is_from": "the Materials Project"}], "energy_above_that_mixture_meV_per_atom": 93}, "notes_on_the_results": {"notes": ["No moments survive from a start with parallel spins."]}, "run_times": {"relaxation_and_ground_state": ["The learned potential PET-MAD, first guess at the structure, which DFT may not use (7 atoms): 17 s on 4 vCPUs (AMD EPYC).", "Our DFT code, r²SCAN single point, 4 runs (7 atoms): from 6 s (256 k-points, light settings) to 12 s (640 k-points) on 4 vCPUs, summing to 37 s.", "Our DFT code, r²SCAN relaxation (7 atoms, 294 k-points, 5 steps): 17 s on 4 vCPUs (Intel Xeon).", "Our DFT code, r²SCAN relaxation (7 atoms, 640 k-points, 4 steps): 6 s on 16 vCPUs (AMD EPYC).", "Our DFT code, r²SCAN single point with band energies (7 atoms, 384 k-points, bands at 160 k-points): 13 s on 4 vCPUs (AMD EPYC).", "Our DFT code, r²SCAN single point with density of states (7 atoms, 245 k-points, 1,960-point k-mesh for the density of states): 13 s on 4 vCPUs (AMD EPYC).", "Our DFT code, r²SCAN+SOC single point with density of states (7 atoms, 245 k-points, 1,960-point k-mesh for the density of states): 15 s on 16 vCPUs (AMD EPYC).", "Together these used 12 vCPU-minutes."]}}